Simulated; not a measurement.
{"formula": "FeTiO3", "space_group": "Pnma", "property": "surface energy and band edges", "of": {"face": "(1 2 0)", "termination": "O (out of FeO2), with O at 0.70 Å, FeO (out of FeO2) at 1.17 Å, 2 Ti at 1.32 Å, FeO2 at 1.49 Å, O at 1.95 Å, O at 2.22 Å, FeO2 at 2.68 Å and 2 Ti at 2.84 Å beneath it as cut"}, "method": {"name": "r²SCAN+U (U = 2.5 eV on Fe and 1.4 eV on Ti) on a slab", "program": "dft"}, "notes": ["The cut isn't flat, but goes round some atoms.", "In the slab's middle, the orbitals that have a U started from the crystal's own filling. Near its faces they went on from a thinner slab's, which had started from that too. The free atoms were slightly shaken. The outer ions' other fillings weren't searched, and one may lie lower.", "The slab is bare and stoichiometric. A learned potential (PET-OMat) chose its cut and starting positions, from which r²SCAN+U relaxed it, with its middle held.", "The remaining notes are on the crystal's structure and ground state.", "In our tests on oxides, the gap in r²SCAN with a U missed measured ones by 0.5 eV on average, and was about as often too wide as too narrow.", "r²SCAN+U can choose the wrong magnetic order, or give one to a crystal that really has none."], "caution": "Some of these results are doubtful; see the notes after them.", "structure": {"cell": {"a": 5.224, "b": 7.477, "c": 5.193}, "sites": [["Fe", "4c", 0.0374, 0.25, 0.5108], ["Ti", "4a", 0, 0, 0], ["O", "4c", 0.4395, 0.25, 0.6056], ["O", "8d", 0.1794, 0.5573, 0.6743]], "relaxed_in": "r²SCAN+U (U = 2.5 eV on Fe and 1.4 eV on Ti)", "starting_structure": "a calculated one from the Open Quantum Materials Database", "slab": {"atoms": 120, "thickness_A": 18.2, "surface_cell": {"a": 5.19, "b": 12.85, "gamma": 90.0}}}, "values": {"surface_energy_J_per_m2": null, "ionisation_energy_eV": null, "electron_affinity_eV": null}, "ground_state": {"method": "r²SCAN+U", "program": "dft", "energy_above_hull_meV_per_atom": 63, "magnetic_order": "antiferromagnetic"}, "notes_on_the_results": {"notes": ["Those differ slightly, which adds to the error of any difference between the runs, and can by itself fail a check.", "The slab, or the cell that it's set against, may not have kept the crystal's state of spins and orbitals. More than 3.5 Å below the face, neighbouring atoms move 0.5 Å against each other as the slab relaxes, so it may no longer be a piece of this crystal. So its figures are unreliable, and none is given as a value.", "The cut breaks 12.0 Ti–O (1.97 to 1.98 Å) and 9.0 Fe–O (2.07 to 2.16 Å) bonds per nm², besides 12.0 Fe–O (2.56 to 2.71 Å) contacts, for the two new faces together.", "The remaining notes are on the crystal's structure and ground state.", "The crystal lies 63 meV per atom above another structure of this formula, one from the Materials Project in space group P-1."], "on_the_method": {"known_error": "None applies, since it gives no value."}}, "run_times": {"this_property": ["The learned potential PET-OMat, first guess at the structure, which DFT may not use (20 atoms): 14 s on 4 vCPUs (AMD EPYC).", "The learned potential PET-OMat, screening and relaxations of candidate slabs, 4 runs: from 1.7 min (at most 96 atoms, 1 face) to 6.1 min (at most 200 atoms, 3 faces) on 16 vCPUs, summing to 14 min.", "r²SCAN+U relaxation in a fixed cell, 10 runs (spin-polarised): from 87 s (20 atoms, 64 k-points, 9 steps) to 23 min (120 atoms, 8 k-points, cell with vacuum, 11 steps) on 16 vCPUs, summing to 1.7 h.", "r²SCAN+U single point, 3 runs (20 atoms, spin-polarised): from 50 s (60 k-points) to 57 s (64 k-points) on 4 vCPUs (Intel Xeon), summing to 2.7 min.", "r²SCAN+U single point, 10 runs (spin-polarised, cell with vacuum): from 19 s (40 atoms, 12 k-points) to 4.8 min (120 atoms, 8 k-points) on 16 vCPUs, summing to 20 min.", "r²SCAN+U single point with band energies, 3 runs (spin-polarised, cell with vacuum): from 3.8 min (60 atoms, 12 k-points, bands at 29 k-points) to 11 min (100 atoms, 12 k-points, bands at 22 k-points) on 16 vCPUs (Intel Xeon), summing to 24 min.", "r²SCAN+U single point with band energies (20 atoms, 32 k-points, bands at 1 k-point, spin-polarised): 34 s on 4 vCPUs (Intel Xeon).", "r²SCAN+U relaxation in a fixed cell, with its SCF unconverged (40 atoms, 12 k-points, spin-polarised, cell with vacuum): 14 min on 16 vCPUs (Intel Xeon).", "r²SCAN+U relaxation in a fixed cell (40 atoms, 12 k-points, spin-polarised, cell with vacuum, 7 steps): 33 min on 32 vCPUs (Intel Xeon).", "HSE06 single point with band energies (20 atoms, 32 k-points, bands at 3 k-points, spin-polarised): 63 s on 16 vCPUs (AMD EPYC).", "HSE06 single point (40 atoms, 6 k-points, spin-polarised, cell with vacuum): 35 min on 16 vCPUs (Intel Xeon).", "HSE06 single point, unfinished (60 atoms, 6 k-points, spin-polarised, cell with vacuum): 20 h on 16 vCPUs (Intel Xeon).", "Together these used 393 vCPU-hours.", "These runs were for 5 cuts of its faces together."]}}